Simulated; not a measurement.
{"formula": "La4NiPt3", "space_group": "Pmm2", "property": "orbital make-up of the electronic states", "method": {"name": "r²SCAN, with Löwdin's projections of the states", "program": "our DFT code", "known_error": "In our tests on 61 crystals, our DFT code and VASP agreed within 0.05 eV on a centre and 1 point on a share nine times in ten, but another choice of orbitals often changes a share by 10 to 60% of itself, and typically moves a centre by 0.1 eV, or by 0.3 for an early metal's d and 0.7 for a metal's p."}, "notes": ["Our DFT code projects the states on free atoms' orbitals, made orthogonal by Löwdin's method, and our own script averages over energy, so counts and shares are approximate.", "A shell's centre is the mean energy of the middle 80% of its filled states, over all its element's atoms, and its marks are the means around their 10% and 90% points. Its count includes its share of the bonds, so a formally empty shell has one too.", "Energies are from the Fermi level, and states are counted down to −12 eV, or −17 for La 5d. A shell may have gaps between its marks, so its centre is a mean and needn't be a level. Weight in a distant band can pull a mark far out, and the centre too.", "Densities of states are of both spins, and are converged to about 5%, except beside narrow peaks and in dips. Those at the Fermi level are averaged over about 0.1 eV, so beside a steep edge they take in its tail.", "The rest of the states lies in shells that aren't named, such as most elements' outer s, or in no orbital, as between the atoms. Most metals' empty p shells aren't projected on, so their neighbours' counts and shares take in part of that weight.", "The d shell of La is wide enough to take in part of the neighbours' states, so its weight in the filled states and at the Fermi level can be too high.", "The f shell of La is empty in the free atom, so its count is mixed in from other states, and its weight in the filled states and at the Fermi level depends much on the projection.", "These states are calculated without spin–orbit coupling, which would split Pt 5d."], "values": {"filled_shells": {"La 5d": {"electrons_per_atom": 2.1, "centre_eV": -2.51, "lower_mark_eV": -4.6, "upper_mark_eV": -0.3}, "La 4f": {"electrons_per_atom": 0.2, "centre_eV": -2.27, "lower_mark_eV": -4.1, "upper_mark_eV": -0.3}, "Ni 3d": {"electrons_per_atom": 8.9, "centre_eV": -1.56, "lower_mark_eV": -2.2, "upper_mark_eV": -1.2}, "Pt 5d": {"electrons_per_atom": 8.9, "centre_eV": -3.48, "lower_mark_eV": -4.4, "upper_mark_eV": -2.5}}, "states_at_the_fermi_level_per_eV_per_atom": 0.74, "mean_states_per_eV_per_atom_in_ranges_from_the_fermi_level": {"−1.5 to 0 eV": 0.7, "−0.3 to 0 eV": 0.69, "0 to 0.3 eV": 0.81, "0 to 1.5 eV": 0.93}, "shares_at_the_fermi_level_percent": {"La 5d": 60, "La 4f": 6, "Pt 5d": 6, "Ni 3d": 5, "the rest": 23}, "states_at_the_fermi_level_per_eV_per_atom_of_its_element": {"La 5d": 0.89, "La 4f": 0.09, "Ni 3d": 0.29, "Pt 5d": 0.12}}, "structure": {"cell": {"a": 3.978, "b": 4.499, "c": 11.066}, "sites": [["La", "1a", 0, 0, 0], ["La", "1b", 0, 0.5, 0.2764], ["La", "1c", 0.5, 0, 0.5086], ["La", "1d", 0.5, 0.5, 0.7741], ["Ni", "1a", 0, 0, 0.7231], ["Pt", "1b", 0, 0.5, 0.5596], ["Pt", "1c", 0.5, 0, 0.2327], ["Pt", "1d", 0.5, 0.5, 0.0475]], "relaxed_in": "r²SCAN", "starting_structure": "a calculated one from the Alexandria database"}, "ground_state": {"method": "r²SCAN", "program": "our DFT code", "energy_above_hull_meV_per_atom": 6, "magnetic_order": "none"}, "notes_on_the_results": {"notes": ["Within 1.5 eV of the Fermi level the density of states, per eV and atom and averaged over about 0.1 eV, is highest (2.27) at the lower end of that range. Within 1.5 eV of the Fermi level it is lowest (0.15) at −1.05 eV."]}, "run_times": {"this_property": ["Our DFT code, r²SCAN single point with density of states (8 atoms, 288 k-points, 1,530-point k-mesh for the density of states): 51 s on 16 vCPUs (AMD EPYC)."]}}